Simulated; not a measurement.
{"formula": "CaCoGe2O6", "space_group": "C2/c", "property": "band gap", "method": {"name": "HSE06, without phonons or spin–orbit coupling", "program": "dft", "known_error": "In our tests on 44 magnetic insulators of 3d metals, HSE06 missed the measured gap, mostly an edge of absorption, by 0.7 eV on average, and was usually too wide."}, "notes": ["Whether the gap is direct is judged in the zone of the magnetic cell, which is twice as large as the crystal's primitive cell and folds its bands.", "Excitations within a partly filled d shell can absorb light far below this gap.", "The remaining notes are on the crystal's structure and ground state.", "r²SCAN+U can choose the wrong magnetic order, or give one to a crystal that really has none."], "values": {"band_gap_eV": 3.39, "gap_type": "direct", "least_direct_gap_eV": 3.39, "sizes_of_the_largest_moments_within_atomic_spheres_μB": {"Co": 2.63}}, "measured": ["Measured: ordered moment 3.28 μB (for Co, 1.4 K, neutron powder diffraction)."], "structure": {"cell": {"a": 10.163, "b": 8.946, "c": 5.452, "beta": 105.04}, "sites": [["Ca", "4e", 0, 0.1964, 0.25], ["Co", "4e", 0, 0.5907, 0.25], ["Ge", "8f", 0.2154, 0.0984, 0.7717], ["O", "8f", 0.1089, 0.4072, 0.1362], ["O", "8f", 0.1367, 0.2631, 0.6553], ["O", "8f", 0.1413, 0.0293, 0.0144]], "relaxed_in": "r²SCAN+U (U = 2.3 eV on Co)", "starting_structure": "a calculated one from the Materials Project"}, "ground_state": {"method": "r²SCAN+U", "program": "dft", "energy_above_hull_meV_per_atom": 0, "band_gap_eV": 2.62, "magnetic_order": "antiferromagnetic"}, "run_times": {"this_property": ["HSE06 single point with band energies (40 atoms, 16 k-points, bands at 4 k-points, spin-polarised): 69 s on 32 vCPUs (AMD EPYC)."]}}